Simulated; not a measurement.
{"formula": "BaCaCrF7", "space_group": "P2/c", "property": "dielectric response", "method": {"name": "r²SCAN+U (U = 1 eV on Cr) finite displacements for the vibrations and the Born charges, by forces and Berry phases, and HSE06 perturbation theory for the electronic permittivity, at 0 K, in its magnetic order", "program": "dft", "known_error": "In our tests of this method on magnetic insulators in which HSE06 gave a value, most of them with a U, the electronic permittivity was typically 5% from the measured one (12 crystals, whose mean errors reached 10%), and the static one typically 7% (15, many measured at room temperature, whose mean errors reached 21%)."}, "notes": ["Perturbation theory here doesn't take r²SCAN with spin, so the electronic permittivity is HSE06's, on the same structure.", "The indices and the reflectance, at normal incidence, hold well below the gap and above the vibrations, and the polarisability is by Clausius and Mossotti's relation. A single permittivity is a mean over directions, and the single index and the reflectance follow from the mean electronic permittivity. The principal indices are listed lowest first, and the birefringence is their spread.", "Tensors have x along a and y in the plane of a and b, and a Born tensor is that of the atom at its site's listed position, with a row for each direction of the field. An element's sites are numbered in the structure's order.", "The listed frequencies are harmonic, at Γ and transverse, with each degenerate set given once. Stability away from Γ wasn't calculated.", "The remaining notes are on the crystal's structure and ground state.", "In our tests on five chlorides and bromides, the gap in r²SCAN with a U was up to 1.5 eV too narrow. We have tested no fluoride, whose gap may be several eV too narrow.", "r²SCAN+U can choose the wrong magnetic order, or give one to a crystal that really has none."], "caution": "The crystal's structure or ground state is in some doubt; see the notes after the results.", "structure": {"cell": {"a": 5.409, "b": 5.429, "c": 19.609, "beta": 103.84}, "sites": [["Ba", "4g", 0.1825, 0.2413, 0.4316], ["Ca", "2e", 0, 0.6746, 0.25], ["Ca", "2f", 0.5, 0.2062, 0.25], ["Cr", "4g", 0.3159, 0.2238, 0.6195], ["F", "4g", 0.0055, 0.2845, 0.9436], ["F", "4g", 0.1487, 0.0235, 0.6774], ["F", "4g", 0.2352, 0.3699, 0.3093], ["F", "4g", 0.2502, 0.4973, 0.675], ["F", "4g", 0.3417, 0.0563, 0.0632], ["F", "4g", 0.3733, 0.1307, 0.8155], ["F", "4g", 0.4683, 0.4091, 0.5605]], "relaxed_in": "r²SCAN+U (U = 1 eV on Cr)", "starting_structure": "a calculated one from the Materials Project"}, "values": {"static_permittivity": 8.28, "electronic_permittivity": 2.31, "ionic_permittivity": 5.96, "refractive_index": 1.52, "principal_refractive_indices": [1.513, 1.514, 1.534], "birefringence": 0.021, "reflectance_below_the_gap": 0.043, "electronic_polarisability_Å3_per_formula_unit": 10.1, "static_permittivity_tensor": [[8.07, 0, -0.2], [0, 8.31, 0], [-0.2, 0, 8.45]], "electronic_permittivity_tensor": [[2.3, 0, -0.02], [0, 2.29, 0], [-0.02, 0, 2.35]], "born_charges_e": [{"site": "Ba", "mean": 2.68, "tensor": [[2.66, 0.14, -0.03], [0.12, 2.61, 0], [-0.09, -0.05, 2.78]]}, {"site": "Ca1", "mean": 2.44, "tensor": [[2.59, 0, 0.03], [0, 2.24, 0], [0.04, 0, 2.49]]}, {"site": "Ca2", "mean": 2.44, "tensor": [[2.26, 0, -0.12], [0, 2.56, 0], [-0.06, 0, 2.51]]}, {"site": "Cr", "mean": 2.94, "tensor": [[2.85, -0.07, -0.08], [-0.04, 2.87, -0.05], [-0.03, -0.03, 3.09]]}, {"site": "F1", "mean": -1.13, "tensor": [[-1.21, -0.21, -0.29], [-0.15, -1.04, -0.07], [-0.28, -0.08, -1.14]]}, {"site": "F2", "mean": -1.14, "tensor": [[-1.11, -0.18, 0.17], [-0.17, -1.12, 0.15], [0.18, 0.15, -1.21]]}, {"site": "F3", "mean": -1.24, "tensor": [[-1.18, 0.21, 0.21], [0.18, -1.11, 0.18], [0.22, 0.2, -1.42]]}, {"site": "F4", "mean": -1.13, "tensor": [[-0.91, 0.13, 0.15], [0.12, -1.32, -0.41], [0.15, -0.41, -1.16]]}, {"site": "F5", "mean": -1.13, "tensor": [[-1.08, -0.2, 0.09], [-0.26, -1.27, 0.31], [0.1, 0.29, -1.04]]}, {"site": "F6", "mean": -1.13, "tensor": [[-1.26, -0.01, -0.44], [-0.01, -0.89, -0.14], [-0.47, -0.16, -1.24]]}, {"site": "F7", "mean": -1.15, "tensor": [[-1.17, -0.52, 0.27], [-0.52, -1.12, 0.24], [0.24, 0.21, -1.17]]}], "infrared_active_frequencies_cm-1": [42, 42, 73, 74, 78, 79, 90, 112, 118, 121, 129, 134, 143, 146, 148, 155, 169, 171, 182, 187, 215, 217, 220, 223, 225, 228, 231, 243, 249, 264, 271, 275, 277, 295, 297, 311, 312, 317, 317, 323, 338, 346, 349, 381, 382, 428, 433, 457, 459, 515, 517, 522, 530, 531, 547, 571, 612], "permittivity_that_each_adds": [0.18, 0.2, 0.25, 0.43, 0.27, 0.07, 0.0, 0.63, 0.54, 0.16, 0.27, 0.25, 0.08, 0.2, 0.07, 0.02, 0.02, 0.0, 0.21, 0.2, 0.04, 0.02, 0.02, 0.08, 0.18, 0.06, 0.04, 0.23, 0.08, 0.0, 0.0, 0.02, 0.01, 0.0, 0.02, 0.0, 0.06, 0.1, 0.13, 0.07, 0.0, 0.03, 0.06, 0.13, 0.03, 0.01, 0.01, 0.0, 0.0, 0.08, 0.05, 0.1, 0.11, 0.09, 0.02, 0.07, 0.0], "other_optical_frequencies_cm-1": [38, 40, 61, 70, 74, 74, 81, 83, 88, 97, 109, 120, 121, 127, 128, 134, 136, 151, 151, 168, 170, 186, 188, 220, 223, 225, 226, 229, 229, 233, 247, 249, 268, 271, 281, 283, 296, 299, 304, 314, 316, 317, 326, 328, 344, 348, 382, 406, 432, 439, 450, 452, 523, 524, 527, 527, 554, 560, 618, 619], "highest_polar_longitudinal_frequency_cm-1": 625}, "ground_state": {"method": "r²SCAN+U", "program": "dft", "energy_above_hull_meV_per_atom": 2, "magnetic_order": "ferromagnetic", "kind_of_order_is_decided_in_this_method": false}, "notes_on_the_results": {"notes": ["Of the 5.96 that the ions add to the mean permittivity, 0.63 comes from the vibration at 112 cm⁻¹ (kinetic energy 59% F and 30% Ba) and 0.54 from that at 118 cm⁻¹ (46% F, 41% Ba and 12% Cr). The lowest vibration that adds 0.1 or more is at 42 cm⁻¹ (67% Ba and 25% F), and adds 0.18. The polar vibrations' mean frequency, weighted by what each adds and taken over inverse squares, is 102 cm⁻¹.", "The lowest optical vibration's kinetic energy is 47% F, 19% Ba, 17% Cr and 17% Ca, and the highest one's 61% F and 37% Cr.", "The structure's symmetry forbids piezoelectricity.", "For comparison, the crystal was relaxed again and calculated wholly in PBEsol, with a U of 2.8 eV on Cr. Its volume there is 1.0% smaller. That gives a mean electronic permittivity of 2.55 and a static one of 9.37, with the lowest vibration at 37 cm⁻¹. That relaxation, and any run in PBEsol with phonons or Berry phases, count in this record's times, but not in its values.", "The remaining notes are on the crystal's structure and ground state.", "The magnetic order is undecided, since the lowest states are too close to rank with confidence.", "The gap depends on the order: in r²SCAN+U and on the same k-points, another state, with opposed spins and no net moment, has a gap that is 0.07 eV wider."]}, "run_times": {"this_property": ["r²SCAN+U finite-difference Γ-point phonons with their ground state (40 atoms, 18 k-points, spin-polarised): 51 min on 16 vCPUs (AMD EPYC).", "r²SCAN+U single point with Berry-phase polarisation, 61 runs (40 atoms, 50 k-points, spin-polarised): 3.0 to 8.6 min each on 16 vCPUs (AMD EPYC), summing to 6.0 h.", "HSE06 single point (40 atoms, 9 k-points, spin-polarised): 76 s on 16 vCPUs (AMD EPYC).", "HSE06 DFPT permittivity and Born charges with their ground state (40 atoms, 9 k-points, spin-polarised): 21 min on 32 vCPUs (AMD EPYC).", "PBEsol+U single point (40 atoms, 18 k-points, spin-polarised): 38 s on 4 vCPUs (AMD EPYC).", "PBEsol+U single point (40 atoms, 72 k-points, spin-polarised): 89 s on 16 vCPUs (Intel Xeon).", "PBEsol+U relaxation (40 atoms, 18 k-points, spin-polarised, 5 steps): 23 s on 16 vCPUs (AMD EPYC).", "PBEsol+U single point with band energies, 3 runs (40 atoms, 72 k-points, spin-polarised): from 43 s (bands at 22 k-points) to 71 s (bands at 52 k-points) on 16 vCPUs (AMD EPYC), summing to 2.8 min.", "PBEsol+U DFPT Γ-point phonons, permittivity and Born charges with their ground state (40 atoms, 18 k-points, spin-polarised): 51 min on 16 vCPUs (AMD EPYC).", "Together these used 135 vCPU-hours."]}}